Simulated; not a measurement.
{"formula": "SrY3S4", "space_group": "Cmmm", "property": "plasma frequency and Fermi velocity", "method": {"name": "r²SCAN", "program": "The DFT code and BoltzTraP2 26.3.1", "known_error": "In our tests on 28 metals, its plasma frequencies missed the measured ones by 13% in the median and were mostly too high, most of all in the magnets Fe and FeSn, at 1.7 and 2.6 times the measured."}, "notes": ["BoltzTraP2 interpolated the bands from 3456 irreducible k-points. The sums over the Fermi surface are at 300 K, without spin–orbit coupling. The plasma frequency is Drude's, unscreened. All electrons are taken to have one mean free path λ, which isn't calculated. Correlations that make electrons heavier are left out."], "structure": {"cell": {"a": 8.001, "b": 11.273, "c": 3.964}, "sites": [["Sr", "2a", 0, 0, 0], ["Y", "2b", 0.5, 0, 0], ["Y", "4f", 0.25, 0.25, 0.5], ["S", "4h", 0.2621, 0, 0.5], ["S", "4i", 0, 0.2557, 0]], "relaxed_in": "r²SCAN", "starting_structure": "a calculated one from the Alexandria database"}, "values": {"plasma_frequency_eV": 4.91, "rms_fermi_velocity_1e5_m_per_s": 7.38, "resistivity_times_mean_free_path_1e-16_ohm_m2": 15.9, "lowest_plasma_frequency_eV": 4.77, "highest_plasma_frequency_eV": 5.11, "resistivity_times_mean_free_path_along_best_axis_1e-16_ohm_m2": 15.0, "resistivity_times_mean_free_path_along_worst_axis_1e-16_ohm_m2": 16.9}, "ground_state": {"method": "r²SCAN", "program": "dft", "energy_above_hull_meV_per_atom": 38, "magnetic_order": "none"}, "notes_on_the_results": {"notes": ["The plasma frequency is 5.11 eV along c, 4.85 along a and 4.77 along b, with a root mean square of 4.91. On their own k-mesh, these sums have 0.38 states per eV and atom at the Fermi level.", "The resistivity times λ is 15.0 × 10⁻¹⁶ Ω m² along c, 16.0 along a and 16.9 along b, with a harmonic mean of 15.9."]}, "run_times": {"this_property": ["r²SCAN single point with band energies (8 atoms, 250 k-points, bands at 74 k-points): 10 s on 4 vCPUs (AMD EPYC).", "r²SCAN single point with band energies, 9 runs (8 atoms, 250 k-points): from 6 s (bands at 320 k-points) to 24 s (bands at 1,728 k-points) on 16 vCPUs (AMD EPYC), summing to 1.8 min.", "BoltzTraP2, band interpolation and Boltzmann transport, 4 runs (8 atoms, 4 bands): from 5 s (74 irreducible k-points) to 12 s (1,305 irreducible k-points) on 4 vCPUs (AMD EPYC), summing to 30 s.", "BoltzTraP2, band interpolation and Boltzmann transport (8 atoms, 4 bands, 3,456 irreducible k-points): 79 s on 32 vCPUs (AMD EPYC).", "Together these used 74 vCPU-minutes."]}}